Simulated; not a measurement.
{"formula": "GeO2", "space_group": "P4_2/mnm", "property": "point defect", "of": {"defect": "interstitial Li"}, "method": {"name": "HSE06 supercell at one k-point, with the atoms relaxed from where r²SCAN left them after a search in PBEsol, and corrected for its size, with r²SCAN's changes of energy in a larger supercell of 234 atoms", "program": "VASP 6.6.1, with our DFT code for the band gap and the permittivities, and pydefect 0.10.1 for the correction", "known_error": "This sort of defect wasn't checked systematically, but donors' levels deeper than 0.1 eV were 0.3 eV from measured ones on average, and anion vacancies' 0.5 eV; those tests had no larger supercell and no relaxation in the hybrid."}, "notes": ["Charges from +1 to −1 were calculated, in a supercell of 96 atoms whose images lie 10.5 Å apart. There, at one mean-value k-point, away from Γ, VASP relaxed seven defect structures with PBEsol, and then, with r²SCAN, the best at each charge that the defect held. A relaxation stops, often at its first step in the second functional, once it is predicted to gain under 4 meV more in the first or 8 meV in the second, and that gain is counted. One that runs out of steps may have up to 50 meV left. The size correction (after Kumagai and Oba) uses a static permittivity of 10.4 to 14.1 by axis.", "Only the nearest neighbours are listed, so longer bonds may be left out.", "The remaining notes are on the crystal's structure and ground state.", "The gap in r²SCAN is typically 20 to 30% too narrow, by our tests."], "caution": "Some of these results are doubtful; see the notes after them.", "structure": {"cell": {"a": 4.411, "c": 2.87}, "sites": [["Ge", "2a", 0, 0, 0], ["O", "4f", 0.306, 0.306, 0]], "relaxed_in": "r²SCAN", "starting_structure": "a measured one from the Crystallography Open Database"}, "values": {"host_band_gap_eV": 3.76, "stable_charges": [1, 0], "transition_levels": [{"charges": "+1/0", "above_valence_band_eV": 3.74, "below_conduction_band_eV": 0.02, "kind": "shallow donor"}]}, "ground_state": {"method": "r²SCAN", "program": "our DFT code", "energy_above_hull_meV_per_atom": 0, "magnetic_order": "none"}, "notes_on_the_results": {"notes": ["VASP then relaxed the perfect cell and two of the defect's structures in HSE06, on the same lattice. The perfect cell's atoms hardly moved. The valence-band top is the perfect cell's highest level, moved by r²SCAN's step from its k-point to the true top. The gap of 3.76 eV is HSE06's by our DFT code on r²SCAN's structure, plus the 0.02 eV by which relaxing widened it at the cell's k-point.", "With r²SCAN, VASP also relaxed the states that are stable or nearly so in a larger supercell, of 234 atoms whose images lie 13.5 Å apart, and corrected them likewise. That changed their energies by 0.00 eV at +1. HSE06 wasn't run in that cell, and its energies at those charges are given the same changes.", "As the Fermi level rises through the gap, the defect's charge goes from +1 to 0. (+1/0) is shallow: no deeper state of its electron was found, and a hydrogen-like model with a calculated band mass of 0.27 free-electron masses binds it by roughly 0.022 eV. No negative state was found to be stable in the gap.", "Counting from the valence-band top, the study from r²SCAN's energies, in HSE06's gap of 3.74 eV on r²SCAN's structure, has (+1/0) shallow, about 0.022 eV from the conduction-band bottom by a hydrogen-like model.", "At a charge of +1, it has 6 O at 1.75 to 2.07 Å.", "In HSE06 some of the charge is in a band at a charge of 0, so that state is left out.", "The defect's own relaxation in HSE06 gained 0.02 eV at +1.", "These further numbers aren't settled. A state at a charge of 0 isn't counted, since some of the charge is in a band. If it is counted, then by HSE06's own states, at +1 and 0, (+1/0) lies 0.73 eV inside the conduction band. The energy of so spread an electron depends on the cell. At its one k-point, the perfect crystal's lowest empty level lies 1.05 eV above the conduction-band bottom, and the electron gains up to 0.15 eV by exchange with itself.", "A shallow level's depth isn't the hybrid's own, since the model takes its mass and permittivity from the study in r²SCAN. HSE06 often makes so wide a gap too narrow, by a few tenths of an eV or, in the widest, by over 2 eV, so levels may lie further from one edge or both than is given, and one just inside the true gap may be missed."]}, "run_times": {"this_property": ["Our DFT code, r²SCAN single point (6 atoms, 160 k-points): 4 s on 4 vCPUs (AMD EPYC).", "Our DFT code, HSE06 single point (6 atoms, 200 k-points): 10 s on 16 vCPUs (AMD EPYC).", "Our DFT code, r²SCAN single point with band energies (6 atoms, 490 k-points, bands at 4 k-points): 6 s on 4 vCPUs (AMD EPYC).", "Our DFT code, r²SCAN DFPT Γ-point phonons, permittivity and Born charges with their ground state (6 atoms, 250 k-points, 250-point k-mesh for the density and further k-points of its own for the field's response): 24 s on 4 vCPUs (AMD EPYC).", "pydefect, finite-size charge corrections, 11 runs: 2 to 3 s each on 4 vCPUs (AMD EPYC), summing to 28 s.", "Its runs, timed or not, include those on the perfect crystal, and the semilocal search for the defect's structures."]}}